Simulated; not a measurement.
{"formula": "SnTe", "space_group": "Fm-3m", "property": "an insulator's quasiparticle gap, with spin–orbit coupling", "method": {"name": "G₀W₀ with spin–orbit coupling, starting from the crystal as relaxed in r²SCAN", "program": "dft", "run_in": "G₀W₀ with spin–orbit coupling", "as_run": ["G₀W₀ from r²SCAN, by the DFT code, on the structure that r²SCAN relaxed in the DFT code, with the screening's full dependence on frequency and without phonons."], "in_general": "One step of many-body perturbation theory corrects the band edges, usually r²SCAN's. With elements beyond Ni, each then moves as spin–orbit coupling moves it in r²SCAN. Excitons and phonons are left out. On 23 heavy-atom crystals it missed measured gaps by 0.2 eV on average and 0.9 at worst, mostly too wide. Beyond those, CsF's was 0.8 too narrow. Copper's filled d levels make gaps about 1 eV too narrow, probably partly because our basis is incomplete. The DFT code calculates the quasiparticle levels, and r²SCAN's with and without the coupling. Our own scripts extrapolate the first in plane waves and k-points, interpolate them onto the crystal's denser bands, and add the coupling's effect."}, "notes": ["G₀W₀ from r²SCAN, by the DFT code, on the structure that r²SCAN relaxed in the DFT code, with the screening's full dependence on frequency and without phonons."], "caution": "Some of these results are doubtful; see the notes after them.", "structure": {"cell": {"a": 6.37}, "sites": [["Sn", "4a", 0, 0, 0], ["Te", "4b", 0.5, 0.5, 0.5]], "relaxed_in": "r²SCAN", "starting_structure": "a measured one from the Crystallography Open Database"}, "values": {"band_gap_by_G₀W₀_plus_r²SCAN's_shift_by_spin–orbit_coupling_in_eV": null, "least_direct_gap_by_G₀W₀_plus_r²SCAN's_shift_by_spin–orbit_coupling_in_eV": null, "excess_of_the_least_direct_gap_over_the_band_gap_by_G₀W₀_plus_r²SCAN's_shift_by_spin–orbit_coupling_in_eV": null}, "notes_on_the_results": {"notes": ["Band gap by G₀W₀, without spin–orbit coupling: 0.27 eV, direct, at L.", "The gap with the coupling isn't given as a value. The coupling leaves r²SCAN with a least direct gap of 0.10 eV, too narrow to rule out an inversion of the bands. Adding its shifts all the same would leave 0.23 eV, which may be far out and doesn't count as a result. If the bands are inverted, the shifts go to the wrong states, and that figure is too wide by about twice r²SCAN's inverted gap.", "In r²SCAN, G₀W₀'s two edge states lie 0.13 eV apart. With bare exact exchange in place of r²SCAN's exchange and correlation they would lie 3.2 eV apart, so screening takes back 2.9 eV. The quasiparticles' weights Z are 0.76 at the top and 0.77 at the bottom.", "Convergence: 216 k-points, with the screening and the empty bands cut off at 100 eV, give an unconverged 0.14 eV. Extrapolating the mesh, from 64 and 216 points, changes that by +0.02 eV. Extrapolating the basis, by runs with harder PAW files and cutoffs of up to 600 eV on a coarser mesh, changes it by +0.11 eV. The numerical error is about ±0.06 eV, mostly from the basis.", "So narrow a gap in r²SCAN screens too strongly, and one step of GW from it is unreliable."], "on_the_method": {"caveats": ["The numerical error is about ±0.06 eV, mostly from the basis."]}}, "run_times": {"this_calculation": ["G₀W₀@r²SCAN quasiparticle energies with their ground state, 6 runs (2 atoms): from 2 s (2×2×2 k-mesh, 162 bands, 100 eV screening cutoff) to 6.4 min (2×2×2 k-mesh, 2,175 bands, 600 eV screening cutoff) on 4 vCPUs (Intel Xeon), summing to 10 min.", "r²SCAN single point with band energies, 2 runs (2 atoms): 1 s (7×7×7 k-mesh, bands at 13 k-points) and 2 s (6×6×6 k-mesh, bands at 6 k-points) on 4 vCPUs (Intel Xeon).", "r²SCAN+SOC single point with band energies, 2 runs (2 atoms, 6×6×6 k-mesh): 7 s (bands at 6 k-points) and 11 s (with a search for the band edges over many further k-points) on 4 vCPUs (Intel Xeon).", "Together these used 41 vCPU-minutes."]}}